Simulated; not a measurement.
{"formula": "IrTe6Cl3", "space_group": "R-3c", "property": "effective masses", "method": {"name": "r²SCAN+rVV10 without spin–orbit coupling or phonons, as the bare bands' conductivity masses, averaged over each edge's carriers at 300 K", "program": "The DFT code and BoltzTraP2 26.3.1", "known_error": "In our tests against HSE06 with spin–orbit coupling, r²SCAN's mean masses were 8% off for the electrons of 12 semiconductors and 13% off for the holes of nine, which were mostly too light."}, "notes": ["A carrier's mass is the harmonic mean over directions.", "The distance to the next band is the least at one k-point, among the states within 0.1 eV of the edge.", "Spin–orbit coupling on its heavy atoms can change the masses markedly.", "Spin–orbit coupling splits a degenerate valence top, and can make the holes' density-of-states mass lighter.", "Coordinates of k are in the reciprocal axes of the conventional cell.", "The remaining notes are on the crystal's structure and ground state.", "In our tests on compounds of Rh, Ir, Pd, Pt or Au with oxygen or a halogen, the gap in r²SCAN+rVV10 was typically 30 to 50% narrower than HSE06's, which may itself be too wide.", "With spin–orbit coupling a gap in r²SCAN+rVV10 is usually too narrow, so it needn't be nearer the real one than the gap without."], "caution": "The crystal's structure or ground state is in some doubt; see the notes after the results.", "structure": {"cell": {"a": 14.407, "c": 9.726}, "sites": [["Ir", "6a", 0, 0, 0.25], ["Te", "36f", 0.0785, 0.1762, 0.0949], ["Cl", "18e", 0.7312, 0, 0.25]], "relaxed_in": "r²SCAN+rVV10", "starting_structure": "a calculated one from the Materials Project"}, "values": {"electron_mass_mₑ": 0.66, "electron_masses_by_direction_mₑ": {"in the ab plane": 1.3, "along c": 0.34}, "electron_density_of_states_mass_mₑ": 1.7, "effective_density_of_conduction_states_at_300_K_per_cm3": 5.8e+19, "conduction_bottom_at": "zone-boundary point k = (0.5, 0.5, 0)", "distance_to_the_next_conduction_band_eV": 0.0, "hole_mass_mₑ": 0.71, "hole_masses_by_direction_mₑ": {"in the ab plane": 0.63, "along c": 0.93}, "hole_density_of_states_mass_mₑ": 1.2, "effective_density_of_valence_states_at_300_K_per_cm3": 3.3e+19, "valence_top_at": "Γ", "distance_to_the_next_valence_band_eV": 0.0}, "ground_state": {"method": "r²SCAN+rVV10", "program": "dft", "energy_above_hull_meV_per_atom": 0, "magnetic_order": "none"}, "notes_on_the_results": {"notes": ["Two bands meet at the valence top, to within 5 meV.", "The remaining notes are on the crystal's structure and ground state.", "The ground state's band edges weren't searched for again with spin–orbit coupling, so its gap with that may be too wide."]}, "run_times": {"this_property": ["r²SCAN+rVV10 single point with band energies, 6 runs (20 atoms, 3×3×3 k-mesh): from 10 s (bands at 19 k-points) to 65 s (bands at 320 k-points) on 16 vCPUs, summing to 4.3 min.", "BoltzTraP2, band interpolation and Boltzmann transport (20 atoms, 7 bands, 625 irreducible k-points): 10 s on 4 vCPUs (Intel Xeon).", "Together these used 70 vCPU-minutes."]}}